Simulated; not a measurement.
{"property": "core-level binding energies and their shifts (XPS)", "surface": "amorphous Al₂O₃ with 7.2 F per nm²", "species": "SiHCl3 (trichlorosilane), adsorbed whole. 1 of its Cl is bonded to 1 Al of the surface.", "structure_from": "r²SCAN+rVV10 in our DFT code relaxed it, after a search with a learned potential. It's the lowest structure found in which the adsorbate stays whole, but the search also met a lower product of a reaction. In that functional it lies at -0.71 eV from the clean slab and the free adsorbate.", "series": ["Core levels after adsorption of the chlorosilanes on amorphous Al₂O₃ with 7.2 F per nm², changing the number of Cl"], "slab": "The slab was cut from a glass that the learned potential PET-MAD-S 1.6 quenched from the melt, and that r²SCAN+rVV10 relaxed to zero stress. Its lower part is held, and carries three split water molecules. That potential placed the water, and annealed the slab, and r²SCAN+rVV10 then chose among several forms. The top's F atoms took the places of the hydroxyls from four split water molecules. Here its cell has 36 Al, 53 O, 8 F, 7 H, Si and 3 Cl in all, on 1.11 nm², which makes 0.90 of the added species per nm². This is one patch of 1.1 nm² of one glass, whose sites differ from each other and from other patches'. The clean face is metastable, as a rearranged form of a slab of 103 atoms lies about 1.2 eV lower in r²SCAN+rVV10.", "definition": "A binding energy is the energy that takes one electron out of that atom's core shell, with the other electrons relaxed and the nuclei held, as in the main line of an X-ray photoelectron spectrum (XPS). It counts from the clean face's vacuum level, with the substrate's own lines held where they are on the clean face, as spectra are aligned in practice. A measured spectrum counts from the sample's Fermi level, and so lies several eV lower, so it's the distances between the lines here, the substrate's included, that compare with one. A shift is this line less the other, so that a positive one is a higher binding energy. Its initial-state part is the change in the depth of the shell's Kohn–Sham level without a hole, and its final-state part is the rest, which is negative where the hole is better screened. Satellites, multiplets and vibrations are left out.", "method": "Plane-wave PAW DFT in VASP 6.6.1, in r²SCAN, HSE06 and PBEsol, all on that one structure, with a cutoff of 450 eV, real-space projectors, Gaussian smearing of 0.05 eV, the Γ point, and the Coulomb kernel cut off across the vacuum. The PAW files are Al_GW, O, F, H, Si_GW and Cl_GW. Each energy is the difference of two self-consistent total energies, with and without the hole (ΔSCF). The hole is spherical and has no spin, and the rest of the core is frozen. The runs have no spin. The electron leaves the slab. Our own classical correction turns the thin slab, with a hole in every cell, into a thick solid with one hole. It treats the hole as a charge in a layered dielectric (after Komsa and Pasquarello, Phys. Rev. Lett. 110, 095505, 2013), whose permittivity is the slab's own answer to a field in r²SCAN. With a hole the bands' fillings are held, with few or no empty bands, so VASP's warnings of too few bands and of their order are expected. The energy is minimised until a step gains under 3 meV, or for at most 16 steps (twice, if those still gain over 30), in PBEsol from the ground state's orbitals, and then in each other functional from the last one's. That aims at the state which grows out of the ground state, though where the hole pulls an empty level down, electrons can drift into it. Charges are Bader's, from critic2, and count the hole's own. They're only a rough guide to a shift, since a hole makes its atom's basin swell, and the border between two atoms of one element moves easily. So a species' gain of Bader electrons overstates what the hole draws from the slab, most of all where its atom is bonded to the surface. A bond here is a distance within about 0.4 Å of the sum of two covalent radii.", "scale": "The calculation gives only differences, so each functional is made to match one measured line of each element, which no shift depends on: Si 2p3/2 at 107.1 eV in SiH4 gas (our estimate from the 107.3 eV that Ozaki et al., 2016 give for Si 2p, which we take for the doublet's centre); Cl 2p3/2 at 207.39 eV in HCl gas (as given by Beach, 1985); Al 2p3/2 at 72.7 eV from the Fermi level in aluminium (as given by Preobrajenski et al., 2021), with HSE06 made to match r²SCAN on AlCl3 gas instead; O 1s at 539.9 eV in H2O gas (as given by Ozaki et al., 2016). ", "known_errors": "Our lab check was on OH, water and small molecules on oxides, half of them on TiO₂. r²SCAN missed 14 measured shifts between two lines of one element in one sample by 0.30 eV on average, or 11% of their mean size (HSE06 by 0.31 eV and PBEsol by 0.29 eV), and by 1.1 at most, and had the right sign in 14 of the 14 of 0.2 eV or more. It missed 4 distances between lines of unlike elements by 0.34 eV on average, or 0.16% (HSE06 by 0.26 eV and PBEsol by 0.53 eV), and by 0.5 at most. That met our own marks. It had no case like this one, with such a species on this sort of substrate, so these values' errors may be larger. The scale of Al is set in a metallic crystal, and carries over to other materials less well. On such scales r²SCAN's binding energies of gases were off from measurements by -0.1 to +0.1 eV for Sn, -1.2 to -0.3 eV for Ti, -1.1 to -0.3 eV for Cr, +0.3 to +0.4 eV for Fe and +0.2 to +0.9 eV for Co (at most 0.3%), and no other element was tested. A distance between such a line and another element's has that error too, and shifts between like compounds should be surer. On the molecules by which we chose the PAW files, r²SCAN's shifts differed on average from those of all-electron PySCF, whose whole core relaxes, by 0.18 eV for Si (7%; 6 molecules; 0.11 eV in the final-state part alone), 0.09 eV for Cl (3%; 7 molecules; 0.03 eV in the final-state part alone), 0.15 eV for Al (6%; 6 molecules; 0.09 eV in the final-state part alone) and 0.03 eV for O (2%; 8 molecules; 0.05 eV in the final-state part alone). In tests on a few insulators and semiconductors, a line moved by 0.03 eV on average and 0.16 at most with the holes twice as far apart, at the same coverage (21 holes, in PBEsol); by 0.03 eV on average and 0.10 at most with a thicker slab (9 holes, in PBEsol); by 0.01 eV on average and 0.08 at most with a finer k-mesh (15 holes, in PBEsol); by 0.03 eV on average and 0.13 at most with a cutoff of 600 eV and exact projectors (9 holes, in r²SCAN). Between our thin slabs of one compound, the distance of the substrate's own lines from each other varies by up to about 0.4 eV (0.7 in SrTiO₃). No shift of a surface species from a free molecule was checked against measurements, and such a one also has the error of the face's vacuum level. The lines are for this coverage, and include the field of the species in the other cells. In three PBEsol tests outside metals, a quarter of the coverage moved a line by 0.14 to 0.37 eV, or 14 to 27% of the species' change to the vacuum level. A line also depends on its structure: bonds 0.02 Å shorter moved one molecule's Hf 4f by 0.22 eV.", "substrate": {"about": "Its own lines are of a hole on one atom near the clean slab's middle, which is only 5 Å under its outermost atoms, moved by their initial-state shifts to the mean of that element's atoms there.", "binding_energy_eV": {"Al 2p3/2": {"r²SCAN": 81.18, "HSE06": 81.2, "PBEsol": 80.92}, "O 1s": {"r²SCAN": 537.72, "HSE06": 537.72, "PBEsol": 537.74}}, "standard_deviation_of_those_atoms'_levels_in_r²SCAN_eV": {"Al": 0.41, "O": 0.36}, "electronic_permittivity_in_the_slab's_middle_in_r²SCAN": 2.7, "change_of_the_vacuum_level_from_the_clean_face's_in_r²SCAN_eV": -0.53}, "lines": [{"line": "Si 2p3/2", "atom": "Si1", "which_is": "Si in SiHCl3, bonded to H and 3 Cl", "atoms_like_it_with_itself": 1, "bond_lengths_ang": {"H": [1.46], "Cl": [2.01, 2.02, 2.11]}, "height_over_the_clean_face's_outermost_heavy_atom_ang": 1.5, "binding_energy_eV": {"r²SCAN": 109.64, "HSE06": 109.73, "PBEsol": 109.42}, "shifts": [{"from": "free SiHCl3's Si bonded to H and 3 Cl", "eV": {"r²SCAN": 0.1, "HSE06": 0.12, "PBEsol": 0.04}, "initial-state_part_in_r²SCAN_eV": 0.9, "final-state_part_in_r²SCAN_eV": -0.8}], "in_r²SCAN": {"bader_charge_without_and_with_the_hole_e": [2.81, 2.16], "species'_gain_of_bader_electrons_with_the_hole": 0.07, "correction_for_the_hole's_images_already_included_eV": 3.23}}, {"line": "Cl 2p3/2", "atom": "Cl2", "which_is": "Cl in SiHCl3, bonded to Si, and to Al of the surface", "atoms_like_it_with_itself": 1, "bond_lengths_ang": {"Si": [2.11], "surface Al": [2.59]}, "height_over_the_clean_face's_outermost_heavy_atom_ang": 0.6, "binding_energy_eV": {"r²SCAN": 207.02, "HSE06": 207.03, "PBEsol": 206.93}, "shifts": [{"from": "free SiHCl3's Cl bonded to Si", "eV": {"r²SCAN": 0.42, "HSE06": 0.43, "PBEsol": 0.34}, "initial-state_part_in_r²SCAN_eV": 1.46, "final-state_part_in_r²SCAN_eV": -1.04}], "in_r²SCAN": {"bader_charge_without_and_with_the_hole_e": [-0.76, -0.01], "species'_gain_of_bader_electrons_with_the_hole": 0.09, "correction_for_the_hole's_images_already_included_eV": 3.13}}, {"line": "Cl 2p3/2", "atom": "Cl3", "which_is": "Cl in SiHCl3, bonded to Si", "atoms_like_it_with_itself": 2, "bond_lengths_ang": {"Si": [2.01]}, "height_over_the_clean_face's_outermost_heavy_atom_ang": 0.7, "binding_energy_eV": {"r²SCAN": 206.56, "HSE06": 206.56, "PBEsol": 206.48}, "shifts": [{"from": "free SiHCl3's Cl bonded to Si", "eV": {"r²SCAN": -0.04, "HSE06": -0.04, "PBEsol": -0.11}, "initial-state_part_in_r²SCAN_eV": 0.79, "final-state_part_in_r²SCAN_eV": -0.83}], "in_r²SCAN": {"bader_charge_without_and_with_the_hole_e": [-0.71, 0.04], "species'_gain_of_bader_electrons_with_the_hole": 0.06, "range_of_the_like_atoms'_initial-state_shifts_from_this_one_eV": [0.0, 0.06], "correction_for_the_hole's_images_already_included_eV": 3.17}}, {"line": "Al 2p3/2", "atom": "Al4", "which_is": "surface Al bonded to F and 4 O, and to Cl of the species", "atoms_like_it_with_itself": 1, "bond_lengths_ang": {"F": [1.81], "O": [1.82, 1.88, 1.9, 1.98], "species Cl": [2.59]}, "height_over_the_clean_face's_outermost_heavy_atom_ang": -1.9, "binding_energy_eV": {"r²SCAN": 81.93, "HSE06": 81.93, "PBEsol": 81.58}, "shifts": [{"from": "the substrate's own line", "eV": {"r²SCAN": 0.75, "HSE06": 0.73, "PBEsol": 0.66}, "initial-state_part_in_r²SCAN_eV": 0.72, "final-state_part_in_r²SCAN_eV": 0.03}], "in_r²SCAN": {"bader_charge_without_and_with_the_hole_e": [2.52, 2.92], "correction_for_the_hole's_images_already_included_eV": 2.82}}], "agreement_of_the_functionals": {"shifts_whose_sign_they_agree_on": 2, "shifts_whose_sign_they_disagree_on": 0, "other_shifts_within_0.1_eV_of_zero_in_one_or_more": 2, "their_mean_span": "0.08 eV, or 26% of the shifts' mean size"}, "clean_face's_top_atoms'_binding_energies_in_r²SCAN_eV": ["Al bonded to 2 F and 2 O, 1.0 Å deep: 81.18", "Al bonded to 2 F and 2 O, 2.4 Å deep: 81.94", "Al bonded to 2 F and 3 O, 1.5 Å deep: 81.08", "Al bonded to F and 4 O, 2.0 Å deep: 82.10", "Al bonded to 4 O and 2 F, 2.7 Å deep: 81.97", "Al bonded to 4 O, 2.9 Å deep: 80.53", "Al bonded to 4 O, 2.7 Å deep: 81.53"], "structure": {"about": "In Å, with z along the outward normal. The atoms with lines are numbered, and the rest of the species and the slab's nearest atoms follow.", "cell_ang": [[10.363, 0.0, 0.0], [-0.074, 10.699, 0.0], [0.0, 0.0, 25.0]], "atoms": ["Si1 0.00 0.00 0.00", "Cl2 -0.06 -1.94 -0.83", "Cl3 -1.55 1.02 -0.78", "Al4 0.60 -1.85 -3.33", "H 1.31 0.57 -0.31", "Cl -0.25 -0.28 1.99", "F 1.91 -0.76 -2.72", "O -0.90 -2.84 -3.60", "O 1.65 -3.40 -3.20", "O -0.59 -0.43 -3.78", "O 1.54 -1.59 -5.06", "F 1.23 2.40 -1.88", "Al -1.95 -1.54 -4.20", "Al 2.49 -3.21 -4.88", "Al 2.89 -0.52 -4.23", "Al -0.44 -4.32 -4.40", "F -3.68 1.84 -2.94", "Al -0.02 1.00 -4.63", "O 0.98 -4.24 -5.48", "O 3.84 -2.05 -4.11", "O 1.76 1.02 -4.64", "Al 2.34 -4.85 -2.44", "O -1.86 -1.77 -5.94"]}, "run_times": ["the ground state of a slab in VASP, in PBEsol and then r²SCAN and then HSE06, with its answer to a field (108 atoms): 690 s on 16 vCPUs (Intel Xeon).", "a core hole of a slab in VASP, in PBEsol and then r²SCAN and then HSE06, 4 runs (108 atoms): 384 to 575 s each on 16 vCPUs (AMD EPYC, Intel Xeon)."]}